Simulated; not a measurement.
{"formula": "Ga5Al7", "space_group": "C2/m", "property": "plasma frequency and Fermi velocity", "method": {"name": "r²SCAN", "program": "The DFT code and BoltzTraP2 26.3.1", "known_error": "In our tests on 28 metals, its plasma frequencies missed the measured ones by 13% in the median and were mostly too high, most of all in the magnets Fe and FeSn, at 1.7 and 2.6 times the measured."}, "notes": ["BoltzTraP2 interpolated the bands from 12808 irreducible k-points. The sums over the Fermi surface are at 300 K, without spin–orbit coupling. The plasma frequency is Drude's, unscreened. All electrons are taken to have one mean free path λ, which isn't calculated. Correlations that make electrons heavier are left out."], "structure": {"cell": {"a": 14.558, "b": 2.896, "c": 10.562, "beta": 116.98}, "sites": [["Ga", "2a", 0, 0, 0], ["Ga", "4i", 0.1628, 0, 0.4924], ["Ga", "4i", 0.3028, 0, 0.248], ["Al", "2d", 0, 0.5, 0.5], ["Al", "4i", 0.0293, 0, 0.7515], ["Al", "4i", 0.3336, 0, 0.0025], ["Al", "4i", 0.3615, 0, 0.7518]], "relaxed_in": "r²SCAN", "starting_structure": "a calculated one from the Alexandria database"}, "values": {"plasma_frequency_eV": 10.02, "rms_fermi_velocity_1e5_m_per_s": 13.0, "resistivity_times_mean_free_path_1e-16_ohm_m2": 6.76, "lowest_plasma_frequency_eV": 9.74, "highest_plasma_frequency_eV": 10.41, "resistivity_times_mean_free_path_along_best_axis_1e-16_ohm_m2": 6.43, "resistivity_times_mean_free_path_along_worst_axis_1e-16_ohm_m2": 7.09}, "ground_state": {"method": "r²SCAN", "program": "dft", "energy_above_hull_meV_per_atom": 91, "magnetic_order": "none"}, "notes_on_the_results": {"notes": ["The plasma frequency is 10.41 eV at 16° from the normal to the ab plane, 9.89 along b and 9.74 at 16° from a, with a root mean square of 10.02. On their own k-mesh, these sums have 0.37 states per eV and atom at the Fermi level.", "The resistivity times λ is 6.43 × 10⁻¹⁶ Ω m² at 22° from [101], 6.78 along b and 7.09 at 2° from [10−1], with a harmonic mean of 6.76."]}, "run_times": {"this_property": ["r²SCAN single point with band energies, 21 runs (12 atoms, 240 k-points): from 8 s (bands at 111 k-points) to 37 s (bands at 1,829 k-points) on 16 vCPUs (AMD EPYC), summing to 8.6 min.", "BoltzTraP2, band interpolation and Boltzmann transport, 4 runs (12 atoms, 11 bands): from 21 s (111 irreducible k-points) to 53 s (2,166 irreducible k-points) on 4 vCPUs (AMD EPYC), summing to 2.1 min.", "BoltzTraP2, band interpolation and Boltzmann transport, 2 runs (12 atoms, 11 bands): 2.4 min (5,994 irreducible k-points) and 8.5 min (12,808 irreducible k-points) on 32 vCPUs (AMD EPYC).", "Together these used 8.2 vCPU-hours."]}}